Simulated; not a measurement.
{"formula": "ThRu4P12", "space_group": "Im-3", "property": "surface energy and band edges", "of": {"face": "(1 1 0)", "terminations": ["P, with 2 P at 0.39 Å beneath it as cut", "2 P, with Ru2P2 at 0.82 Å beneath it as cut"]}, "method": {"name": "r²SCAN on a slab, with HSE06 for the band edges that are marked so", "program": "dft", "known_error": "We haven't tested such a face's values against measurement."}, "notes": ["The surface stress is rough: in our test on one face of a metal, it went from 0.8 to 1.9 N/m with the mesh and the thickness.", "The cut breaks 8.7 Ru–P (2.35 Å), 6.5 Th–P (3.10 Å) and 4.3 P–P (2.33 Å) bonds per nm², besides 4.3 Th–Ru (3.50 Å) contacts, for the two new faces together.", "The slab's two sides differ, so its energy and stress are their means, and any pair of numbers is in the order of the terminations.", "The slab is bare and stoichiometric. A learned potential (PET-OMat) chose its cut and starting positions, from which r²SCAN relaxed it, with its middle held. A reconstruction may have been missed.", "The values leave out spin–orbit coupling."], "caution": "Some of these results are doubtful; see the notes after them.", "structure": {"cell": {"a": 8.074}, "sites": [["Th", "2a", 0, 0, 0], ["Ru", "8c", 0.25, 0.25, 0.25], ["P", "24g", 0, 0.144, 0.3557]], "relaxed_in": "r²SCAN", "starting_structure": "a calculated one from the Materials Project", "slab": {"atoms": 51, "thickness_A": 17.1, "surface_cell": {"a": 6.99, "b": 6.99, "gamma": 109.5}}}, "values": {"mean_surface_energy_J_per_m2": 1.74, "ionisation_energy_eV": null, "electron_affinity_eV": null, "mean_tensile_surface_stress_averaged_over_directions_N_per_m": 0.2, "outer_atoms_move_out_from_slab_middle_A": [{"P": -0.17}, {"P": -0.09}]}, "ground_state": {"method": "r²SCAN", "program": "dft", "energy_above_hull_meV_per_atom": 0, "magnetic_order": "none"}, "notes_on_the_results": {"notes": ["Once relaxed, the slab seems to have an electric field inside, which tilts its levels from one face to the other. So its levels are unreliable, and aren't given as values.", "The slab has no gap, because its faces have states of their own or charge passes between them. Moments or a larger reconstruction could open a gap and lower the energy.", "Another cut of this face gives 1.77 J/m², as the mean of its two sides.", "The remaining notes are on the crystal's structure and ground state.", "In r²SCAN, a gap as narrow as this crystal's is often half the real one, or less."]}, "run_times": {"this_property": ["The learned potential PET-OMat, first guess at the structure, which DFT may not use (17 atoms): 8 s on 4 vCPUs (AMD EPYC).", "The learned potential PET-OMat, screening and relaxations of candidate slabs, 4 runs: from 53 s (at most 128 atoms, 1 face) to 3.0 min (at most 128 atoms, 7 faces) on 16 vCPUs (AMD EPYC), summing to 8.4 min.", "r²SCAN single point, 30 runs: from 9 s (51 atoms, 9 k-points, cell with vacuum) to 10 min (102 atoms, 40 k-points, cell with vacuum) on 16 vCPUs, summing to 89 min.", "r²SCAN single point, 3 runs: from 43 s (17 atoms, 150 k-points) to 50 s (17 atoms, 144 k-points) on 4 vCPUs (Intel Xeon), summing to 2.3 min.", "r²SCAN relaxation in a fixed cell, 15 runs (cell with vacuum): from 33 s (51 atoms, 9 k-points, 6 steps) to 9.7 min (102 atoms, 24 k-points, 7 steps) on 16 vCPUs (Intel Xeon), summing to 50 min.", "HSE06 single point (17 atoms, 4×4×4 k-mesh): 21 s on 16 vCPUs (AMD EPYC).", "HSE06 single point with band energies (17 atoms, 4×4×4 k-mesh, bands at 2 k-points): 50 s on 16 vCPUs (AMD EPYC).", "r²SCAN single point with band energies, 2 runs (17 atoms, bands at 1 k-point): 15 s (4×4×4 k-mesh) and 16 s (5×5×5 k-mesh) on 4 vCPUs (Intel Xeon).", "HSE06 single point, 5 runs (cell with vacuum): from 1.8 min (34 atoms, 9 k-points) to 7.7 min (68 atoms, 6 k-points) on 16 vCPUs, summing to 24 min.", "Together these used 46 vCPU-hours.", "These runs were for 5 cuts of its faces together."]}}